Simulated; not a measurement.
{"formula": "Zr6VSb2", "space_group": "P-62m", "property": "magnetic ground state among collinear orders", "method": {"name": "r²SCAN", "program": "dft", "known_error": "On metals of V to Ni other than oxides and halides in our tests, it told rightly whether a magnet has a net moment or is an antiferromagnet in 82 of 96, made strong magnets' net moments 14% too large on average, and gave moments to 13 of 22 that have no magnetic order. Its competing phases and elements may have used any of our builds. Put on one zero, their energies agreed within 0.13 meV per atom in nine of ten, but about one magnetic run in fifty ended in another state."}, "notes": ["The moments are spins alone, and a site's is that within a sphere whose radius is about 0.4 of its atom's shortest bond.", "A label such as Zr1 counts that element's sites, in the structure's order.", "The values with spin–orbit coupling rest on a further run, with no atom moved and the spins started along c. All the others leave it out.", "Plain r²SCAN's moments in the antiferromagnetic metals that we tested were about right where the measured ones are large, but 1 to 2 μB too high where those are about 2 μB or less. Plain r²SCAN also gives moments, small or large, to many metals that have no magnetic order."], "caution": "Some of these results are doubtful; see the notes after them.", "values": {"magnetic_order": "antiferromagnetic", "kind_of_order_is_decided_in_this_method": true, "net_moment_μB_per_formula_unit": 0.0, "site_moments_μB": {"Zr1": [0.18, -0.18, 0.05, -0.05], "V": [1.31, -1.31]}, "with_spin_orbit": {"sizes_of_spin_moments_μB": {"Zr": {"from": 0.0, "to": 0.19}, "V": 1.33}}, "without_it_on_the_same_k_points": {"sizes_of_spin_moments_μB": {"Zr": {"from": 0.0, "to": 0.19}, "V": 1.33}}, "list_of_orders": [{"order": "spins opposed in all of the V–V pairs at 3.79 Å and 1/3 at 7.76 Å", "energy_meV_per_magnetic_atom": -7.7}, {"order": "the ground state's order (spins opposed in all of the V–V pairs at 3.79 Å and 2/3 at 7.76 Å)", "energy_meV_per_magnetic_atom": -7.6}, {"order": "spins opposed in all of the V–V pairs at 3.79 Å and none at 7.76 Å", "energy_meV_per_magnetic_atom": -5.5}, {"order": "spins opposed in none of the V–V pairs at 3.79 Å and 2/3 at 7.76 Å (0.8 μB on V)", "energy_meV_per_magnetic_atom": -0.8}, {"order": "parallel spins (0.8 μB on V)", "energy_meV_per_magnetic_atom": 0}]}, "structure": {"cell": {"a": 7.779, "c": 3.777}, "sites": [["Zr", "3f", 0.4016, 0, 0], ["Zr", "3g", 0.7561, 0, 0.5], ["V", "1a", 0, 0, 0], ["Sb", "2d", "1/3", "2/3", 0.5]], "relaxed_in": "r²SCAN", "starting_structure": "a calculated one from the Alexandria database"}, "ground_state": {"method": "r²SCAN", "program": "dft", "energy_above_hull_meV_per_atom": 18}, "notes_on_the_results": {"notes": ["By their coarse meshes of k-points, the list's energies can be several meV off.", "Spins are opposed in all of the V–V pairs at 3.78 Å. The spins form alternating (101) layers, 3.3 Å apart.", "This is the lowest state found from six collinear starts. The list's distances and energies, per V, are from rougher runs with fewer k-points, on the structure relaxed from parallel spins. With the two compared states relaxed and with the full k-points, this state lies 14.8 meV per V below parallel spins. The order that is lowest in the list has no final run to set against this one, so the pattern of the opposed spins is in doubt. The list leaves out the state without moments, which lies at +16.7.", "In its magnetic order, a distortion strains the crystal by up to 0.5% and shifts atoms by up to 0.05 Å, which is averaged out in the structure that is given."]}}